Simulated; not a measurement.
{"formula": "MnHf4(PO4)6", "space_group": "R-3", "property": "effective masses", "method": {"name": "r²SCAN+U without spin–orbit coupling or phonons, as the bare bands' conductivity masses, averaged over each edge's carriers at 300 K", "program": "The DFT code and BoltzTraP2 26.3.1"}, "notes": ["A carrier's mass is the harmonic mean over directions.", "The distance to the next band is the least at one k-point, among the states within 0.1 eV of the edge.", "A density-of-states mass is that of one band with both spins which would hold as many carriers.", "The moments are held in their order, which a real crystal may have lost at 300 K. Another order, even of nearly the same energy, can halve or double a heavy mass.", "These masses can depend strongly on the U, and with the same U two codes differed by a quarter in one of our tests. Real carriers in such a crystal may hop as small polarons, which are left out.", "Coordinates of k are in the reciprocal axes of the conventional cell.", "The remaining notes are on the crystal's structure and ground state.", "In our tests on oxides of divalent Mn or Ni, the gap in r²SCAN with a U was mostly too narrow, by up to 1.8 eV.", "r²SCAN+U can choose the wrong magnetic order, or give one to a crystal that really has none."], "caution": "Some of these results are doubtful; see the notes after them.", "values": {"electron_mass_mₑ": 17, "electron_masses_by_direction_mₑ": {"in the ab plane": 28, "along c": 9.8}, "electron_density_of_states_mass_mₑ": 5.5, "effective_density_of_conduction_states_at_300_K_per_cm3": 3.2e+20, "conduction_bottom_at": "zone-boundary point k = (0, 0, 1.5)", "distance_to_the_next_conduction_band_of_its_spin_eV": 0.5, "distance_to_the_conduction_bottom_of_the_other_spin_eV": 0.66, "hole_mass_mₑ": 4.4, "hole_masses_by_direction_mₑ": {"in the ab plane": 4.5, "along c": 4.2}, "hole_density_of_states_mass_mₑ": 8.0, "effective_density_of_valence_states_at_300_K_per_cm3": 5.6e+20, "valence_top_at": "Γ", "distance_to_the_next_valence_band_of_its_spin_eV": 0.0, "distance_to_the_valence_top_of_the_other_spin_eV": 0.0}, "structure": {"cell": {"a": 8.858, "c": 21.72}, "sites": [["Mn", "3a", 0, 0, 0], ["Hf", "6c", 0, 0, 0.1468], ["Hf", "6c", 0, 0, 0.3658], ["P", "18f", 0.0118, 0.295, 0.7462], ["O", "18f", 0.0157, 0.199, 0.8046], ["O", "18f", 0.0209, 0.2041, 0.4159], ["O", "18f", 0.0173, 0.1984, 0.6894], ["O", "18f", 0.0285, 0.8424, 0.9222]], "relaxed_in": "r²SCAN+U (U = 1.7 eV on Mn)", "starting_structure": "a guess, made by putting other elements into another crystal's structure, and relaxing or resizing it with learned potentials"}, "ground_state": {"method": "r²SCAN+U", "program": "dft", "energy_above_hull_meV_per_atom": 0, "magnetic_order": "ferromagnetic", "kind_of_order_is_decided_in_this_method": false}, "notes_on_the_results": {"notes": ["HSE06 puts the valence top at zone-boundary point k = (0.5, 0, 0.5), so the holes' masses may differ from these.", "The remaining notes are on the crystal's structure and ground state.", "The magnetic order is undecided, since the lowest states are too close to rank with confidence. The spins lie 8.9 Å or more apart and hardly couple, so they would be paramagnetic at all but the lowest temperatures.", "The gap depends on the order: in r²SCAN+U and on the same k-points, another state, with opposed spins and no net moment, has a gap that is 0.05 eV wider."], "on_the_method": {"known_error": "We have no test on magnets or on bands as narrow as its electrons' and holes', whose masses depend strongly on the functional and the U, and whose real carriers often hop as small polarons."}}, "run_times": {"this_property": ["r²SCAN+U single point with band energies, 5 runs (35 atoms, 98 k-points, spin-polarised): from 29 s (bands at 23 k-points) to 3.5 min (bands at 320 k-points) on 16 vCPUs (AMD EPYC), summing to 12 min.", "BoltzTraP2, band interpolation and Boltzmann transport (35 atoms, 17 bands, 435 irreducible k-points): 5 s on 4 vCPUs (AMD EPYC).", "Together these used 3.3 vCPU-hours."]}}